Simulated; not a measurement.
{"formula": "Ag2TeF6", "space_group": "P4_2/mnm", "property": "Bader charges", "method": {"name": "r²SCAN, with Bader's analysis of the density", "program": "our DFT code", "known_error": "In our tests on over 100 crystals, our DFT code's and VASP's mean charges of an element differed by 0.01 e in the median, and by about 0.3 e at most, in perchlorates, where our DFT code's match a calculation with all the electrons."}, "notes": ["A Bader charge is not an oxidation state: in a salt it's usually smaller, and in an alloy it also counts how the atoms share the space.", "Our own script averages the atoms' charges, and gives any maximum of the density on a bond between two like atoms of a non-metal or metalloid to those atoms.", "The values leave out spin–orbit coupling.", "The remaining notes are on the crystal's structure and ground state.", "r²SCAN puts Cu's and Ag's filled d levels too high, so such a compound's gap is typically 1 to 2 eV too narrow, and can close."], "structure": {"cell": {"a": 5.33, "c": 10.876}, "sites": [["Ag", "4e", 0, 0, 0.3356], ["Te", "2a", 0, 0, 0], ["F", "4f", 0.2758, 0.2758, 0], ["F", "8j", 0.3163, 0.3163, 0.3567]], "relaxed_in": "r²SCAN", "starting_structure": "a calculated one from the Open Quantum Materials Database"}, "values": {"mean_charges_e": {"Ag": 0.82, "Te": 2.75, "F": -0.73}, "mean_basin_volumes_Å3": {"Ag": 21.0, "Te": 13.4, "F": 16.3}}, "ground_state": {"method": "r²SCAN", "program": "our DFT code", "energy_above_hull_meV_per_atom": 91, "magnetic_order": "none"}, "run_times": {"this_property": ["Our DFT code, r²SCAN single point with Bader charges (18 atoms, 128 k-points): 28 s on 4 vCPUs (AMD EPYC)."]}}